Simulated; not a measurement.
{"formula": "BaB2Se6", "space_group": "Cmce", "property": "point defect", "of": {"defect": "Br on Se's site", "site": ["Se", "8f", 0, 0.0993, 0.3634]}, "method": {"name": "DD-RSH-CAM supercell at one k-point, with the atoms held where r²SCAN left them after a search in PBEsol, and corrected for its size", "program": "VASP 6.6.1, with our DFT code for the band gap and the permittivities, and pydefect 0.10.1 for the correction", "known_error": "Seventeen donors' levels were 0.19 eV from measured ones on average, but the six deeper than 0.1 eV were 0.4 off and the worst 1.7."}, "notes": ["Only the nearest neighbours are listed, so longer bonds may be left out.", "The remaining notes are on the crystal's structure and ground state.", "The gap in r²SCAN is typically 20 to 30% too narrow, by our tests."], "caution": "Some of these results are doubtful; see the notes after them.", "structure": {"cell": {"a": 11.398, "b": 7.715, "c": 10.515}, "sites": [["Ba", "4a", 0, 0, 0], ["B", "8d", 0.3867, 0, 0], ["Se", "8f", 0, 0.0993, 0.3634], ["Se", "16g", 0.208, 0.1853, 0.5921]], "relaxed_in": "r²SCAN", "starting_structure": "a measured one from the Crystallography Open Database"}, "values": {"host_band_gap_eV": 3.21, "stable_charges": null, "transition_levels": [{"charges": "+1/-1", "above_valence_band_eV": null, "below_conduction_band_eV": null}]}, "ground_state": {"method": "r²SCAN", "program": "our DFT code", "energy_above_hull_meV_per_atom": 4, "magnetic_order": "none"}, "notes_on_the_results": {"notes": ["Charges from +1 to −1 were calculated, in a supercell of 54 atoms whose images lie 10.5 Å apart. There, at one mean-value k-point, away from Γ, VASP relaxed twelve defect structures with PBEsol, and then, with r²SCAN, the best at each charge that the defect held. A relaxation stops, often at its first step in the second functional, once it is predicted to gain under 4 meV more in the first or 8 meV in the second, and that gain is counted. One that runs out of steps may have up to 50 meV left. The size correction (after Kumagai and Oba) uses a static permittivity taken as 10.9 to 18.0 by axis. In our DFT code's perturbation theory with r²SCAN a polar vibration is too near zero in frequency to fix the permittivity, and that vibration is taken as real and very soft. Of two sites it is on the one that is lowest at a charge of +1, by 0.04 eV in PBEsol. Its other charges were started only there, and on another site its levels may differ.", "VASP then ran DD-RSH-CAM on two of the defect's structures and on the perfect cell, with the atoms held. Those are the states that were stable in r²SCAN or might become so, and the hybrid hasn't tested any other charge. The valence-band top is the perfect cell's highest level, moved by r²SCAN's step from its k-point to the true top, and the gap of 3.2 eV is DD-RSH-CAM's by our DFT code. DD-RSH-CAM's share of exact exchange falls from 100% at short range to 18% at long range, which is the inverse of the crystal's electronic permittivity, and is half way between at 0.4 Å.", "As the Fermi level rises through the gap, the defect's charge seems to go from +1 to −1. (+1/−1) isn't settled: at a charge of 0, the search for a trapped hole found only one that has at most a quarter of its orbital on any one atom, and whose depth this method can't give. Such a carrier can still be a small polaron that one atom shares with its neighbours. By r²SCAN or r²SCAN+rVV10, with the self-interaction taken out, most that we examined had over two thirds of their orbital on seven atoms. Whatever that state's energy, the charges +1 and −1 cross 1.56 eV above the valence-band top and 1.66 eV below the conduction-band bottom, so the acceptor level is at least that deep. The charge of +1 may not be stable at all, since the state at a charge of 0 may lie lower.", "Counting from the valence-band top, the study from r²SCAN's energies, in HSE06's gap of 2.7 eV, has (+1/−1) unsettled at 1.09 eV.", "At a charge of +1, it has 1 B at 2.12 Å, where Se had 2 B at 2.08 Å (of which 1 B is now 2.93 Å away), and lies 0.3 Å off the site. At a charge of −1, it has 2 Ba at 3.10 to 3.32 Å, 2 B at 3.14 Å and 6 Se at 3.50 to 3.74 Å, where Se had 2 B at 2.08 Å, 4 Se at 3.27 to 3.75 Å and 1 Ba at 3.41 Å, and lies 1.0 Å off the site."]}, "run_times": {"this_property": ["Our DFT code, r²SCAN DFPT permittivity and Born charges with their ground state (18 atoms, 32 k-points, further k-points of its own for the field's response): 66 s on 16 vCPUs (AMD EPYC).", "Our DFT code, RPA@r²SCAN dielectric matrix at one q-point with its ground state (18 atoms, 2 k-points, 1,929 empty bands, 150 eV screening cutoff): 74 s on 16 vCPUs (AMD EPYC).", "Our DFT code, DD-RSH-CAM single point (18 atoms, 24 k-points): 2.3 min on 16 vCPUs (AMD EPYC).", "Our DFT code, DD-RSH-CAM's screened stand-in single point with band energies (18 atoms, 24 k-points, bands at 3 k-points): 4.2 min on 16 vCPUs (AMD EPYC).", "Our DFT code, r²SCAN single point, 2 runs (18 atoms): 11 s (24 k-points) and 25 s (96 k-points) on 4 vCPUs (AMD EPYC).", "Our DFT code, HSE06 single point with band energies (18 atoms, 24 k-points, bands at 3 k-points): 4.5 min on 16 vCPUs (AMD EPYC).", "Our DFT code, r²SCAN single point with band energies (18 atoms, 63 k-points, bands at 4 k-points): 19 s on 4 vCPUs (AMD EPYC).", "Our DFT code, r²SCAN DFPT Γ-point phonons, permittivity and Born charges with their ground state (18 atoms, 32 k-points, further k-points of its own for the field's response): 1.8 min on 16 vCPUs (AMD EPYC).", "Our DFT code, r²SCAN DFPT Γ-point phonons with their ground state (18 atoms, 144 k-points): 2.5 min on 16 vCPUs (AMD EPYC).", "pydefect, finite-size charge corrections, 40 runs: 2 to 4 s each on 4 vCPUs, summing to 1.9 min.", "Its runs, timed or not, include those on the perfect crystal, and the semilocal search for the defect's structures."]}}